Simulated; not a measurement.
{"formula": "CdInPSe", "space_group": "R3m", "property": "self-trapping of a carrier as a small polaron", "of": {"carrier": "hole"}, "method": {"name": "r²SCAN+rVV10 supercell at one k-point, searched from several distortions in PBEsol, with the carrier's self-interaction avoided by taking its energy from an orbital of the distorted, neutral cell and its forces from a run with a twentieth of it", "program": "VASP 6.6.1, with our DFT code for the permittivities", "known_error": "In 34 cases in oxides and halides, of which only three were free holes, it agreed with measurement on whether a carrier traps itself."}, "notes": ["A starting distortion around a single atom was calculated for Se and P, and for no other element."], "caution": "The crystal's structure or ground state is in some doubt; see the notes after the results.", "structure": {"cell": {"a": 4.211, "c": 20.953}, "sites": [["Cd", "3a", 0, 0, 0], ["In", "3a", 0, 0, 0.4903], ["P", "3a", 0, 0, 0.1207], ["Se", "3a", 0, 0, 0.6165]], "relaxed_in": "r²SCAN+rVV10", "starting_structure": "a calculated one, made by putting other elements into a structure from the Materials Project or the Crystallography Open Database and relaxing it with the learned potential PET-OMat"}, "values": {"trapping_energy_eV": 0.0}, "ground_state": {"method": "r²SCAN+rVV10", "program": "our DFT code", "energy_above_hull_meV_per_atom": 18, "magnetic_order": "none"}, "notes_on_the_results": {"notes": ["The supercell has 48 atoms, and its images lie 11.2 Å apart. In that cell, at one mean-value k-point, away from Γ, VASP relaxed three starting distortions with PBEsol, in which none bound the hole, and then the likeliest of them with r²SCAN+rVV10. In r²SCAN+rVV10, at that k-point, the undistorted cell's highest filled orbital is 43% on Se, 35% on P, 12% on Cd and 11% on In, counting only what lies within spheres about the atoms.", "No self-trapped hole was found. From the likeliest starting structure it spread too far to count as localised in both functionals, even when the forces that it exerts on the atoms were artificially increased. So the trapping energy is given as 0. A large polaron, wider than the cell, isn't ruled out.", "The remaining notes are on the crystal's structure and ground state.", "At its size, the gap in r²SCAN+rVV10 is typically 20 to 40% too narrow, by our tests, and can be under half the real one."]}, "run_times": {"this_property": ["Our DFT code, r²SCAN single point, 2 runs (4 atoms): 6 s (108 k-points) and 8 s (392 k-points) on 4 vCPUs (AMD EPYC).", "Our DFT code, r²SCAN single point with band energies, 4 runs (4 atoms, 242 k-points): from 7 s (bands at 12 k-points) to 17 s (bands at 150 k-points) on 4 vCPUs (AMD EPYC), summing to 43 s.", "Our DFT code, r²SCAN DFPT Γ-point phonons, permittivity and Born charges with their ground state (4 atoms, 242 k-points, 1,323-point k-mesh for the density and further k-points of its own for the field's response): 41 s on 16 vCPUs (AMD EPYC)."]}}